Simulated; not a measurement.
{"formula": "Cu3FeSe4", "space_group": "P-43m", "property": "magnetic ground state among collinear orders", "method": {"name": "r²SCAN", "program": "dft", "known_error": "On metals of V to Ni other than oxides and halides in our tests, it told rightly whether a magnet has a net moment or is an antiferromagnet in 82 of 96, made strong magnets' net moments 14% too large on average, and gave moments to 13 of 22 that have no magnetic order. Its competing phases and elements may have used any of our builds. Put on one zero, their energies agreed within 0.13 meV per atom in nine of ten, but about one magnetic run in fifty ended in another state."}, "notes": ["The moments are spins alone, and a site's is that within a sphere whose radius is about 0.4 of its atom's shortest bond.", "The polarisation is averaged over about 0.1 eV.", "Moments that are too large can reverse the polarisation's sign, as they do in iron.", "In our tests r²SCAN made most magnetic metals' net moments too large, a few by over half. A weak moment can be several times too large, and even a large one may not be real.", "Without a U, r²SCAN can turn an insulating sulfide or selenide with moments into a metal, as r²SCAN did GaV₄S₈ in our tests, though most such metals had no gap in HSE06 either."], "caution": "Some of these results are doubtful; see the notes after them.", "structure": {"cell": {"a": 5.528}, "sites": [["Cu", "3c", 0, 0.5, 0.5], ["Fe", "1b", 0.5, 0.5, 0.5], ["Se", "4e", 0.2513, 0.2513, 0.2513]], "relaxed_in": "r²SCAN", "starting_structure": "a calculated one, made by putting other elements into a structure from the Materials Project or the Crystallography Open Database and relaxing it with the learned potential PET-OMat"}, "values": {"magnetic_order": "ferromagnetic", "kind_of_order_is_decided_in_this_method": true, "net_moment_μB_per_formula_unit": 3.0, "magnetisation_T": 0.21, "site_moments_μB": {"Cu": -0.07, "Fe": 3.09}, "spin_polarisation_at_fermi_level_percent": 94, "list_of_orders": [{"order": "parallel spins", "energy_meV_per_magnetic_atom": 0}, {"order": "spins opposed in all of the Fe–Fe pairs at 5.53 Å", "energy_meV_per_magnetic_atom": 32}, {"order": "spins opposed in 1/6 of the Fe–Fe pairs at 5.53 Å", "energy_meV_per_magnetic_atom": 50}, {"order": "spins opposed in 1/3 of the Fe–Fe pairs at 5.53 Å", "energy_meV_per_magnetic_atom": 108}]}, "ground_state": {"method": "r²SCAN", "program": "dft", "energy_above_hull_meV_per_atom": 3}, "notes_on_the_results": {"notes": ["By their coarse meshes of k-points, the list's energies can be several meV off.", "This is the lowest state found from ten collinear starts. The list's distances and energies, per Fe, are from rougher runs with fewer k-points, on the structure relaxed from parallel spins. With the full k-points, and relaxed only where that promised a gain, the best other state lies 35 meV per Fe higher. The list leaves out further states, from +123 up.", "The Fe ions lie on a symmetry axis and, by a rough count from the net moment, may have their d level partly filled. Uniform strains that split it led to no clearly lower state, but no run started from a Jahn–Teller distortion that alternates from ion to ion. So r²SCAN could have missed a gap that needs such a distortion, or an order of the orbitals or charges.", "The minority spin has a gap of 0.92 eV, with the Fermi level within 0.05 eV of its lower edge."]}}